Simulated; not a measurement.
{"material": "amorphous Zr₁O₁.₇₁N₀.₁₉ on monolayer MoS₂", "family": "amorphous insulators on monolayer channels", "design": {"channel": "MoS2", "host": "Zr", "guest": null, "share": 0.3, "nitrogen": 0.1}, "what": "one periodic stack of amorphous Zr₁O₁.₇₁N₀.₁₉ and monolayer MoS₂, with two interfaces", "formula": "Mo12Zr38H8N8O68S24", "method": "A stack is periodic, with one perfect trigonal prismatic sheet of 12 formula units between the two faces of a film of the insulator. The film was melted and quenched alone by the learned potential PET-MAD, with every mass set to 25 u, and four hydrogens on each face, which extra anions balance (two H₂O in an oxide). Restraints kept it within 21 Å, the anions apart, and each hydrogen on an anion near its face. That potential, with D3's dispersion, laid the sheet on the film and set the stack's height. Then r²SCAN+rVV10 relaxed its atoms for up to about eight steps at Γ, and r²SCAN at one other k-point lined up the sheet and the film's middle by the potentials at their atoms. The insulator's edges are medians over 6 cells of the glass alone, which PET-MAD quenched and r²SCAN relaxed. They are from PBE0 with 1/ε∞ of exact exchange, in one snapshot of PET-MAD's zero-point and 300 K vibrations. The sheet is cut from the 2H crystal, as r²SCAN+rVV10 relaxes that. Its edges are the free sheet's in HSE06, each moved as spin–orbit coupling moves r²SCAN's. The code is our DFT code, but for the crystal, the spin–orbit shifts and the glass's ε∞, which are VASP's.", "check_against_measurements": {"summary": "This method failed its check, against 20 barriers for holes by photoemission on MoS₂ and WS₂ of one or more layers. A change of insulator was 1.31 eV off (root mean square), where 0.5 was allowed and predicting no change gives 1.28. The values were 1.0 eV off, and the worst, one each of TiO₂ and ZnO, 2.5 eV. Three changes of channel on silica were 0.95 eV off, against 0.57. Six conduction edges by internal photoemission were from 0.4 eV too low to 1.4 eV too high. These figures are from before hydrogen was tethered to the anions in the melt. The channel's gap, which the barrier for electrons subtracts, is unchecked, as are the density, the permittivity and the bonds.", "properties": {}}, "caveats": ["The barriers rest on the dipoles of the film's faces, which the potential and the assumed amount of hydrogen set, and the standard errors leave that out. The potential feels no long-range field, and nothing keeps a film unpolarised. So a stack's barriers are for the film's middle, between faces whose own can differ by 2 eV. An insulator that is grown on a sheet may meet it quite differently, and its screening of the sheet's gap isn't included.", "A stack has a gap if r²SCAN gives it over 0.3 eV at its one k-point. The others are averaged in, and the mean is unsound if they are the majority.", "By our own rule, a cell is partly crystallised if its cations' strongest Bragg peak is over half a perfect crystal's. Glassy ones have 0.15 to 0.4 of it, and some lie between.", "The hybrid's gaps of these glasses can miss those of real films by about 2 eV either way. Silica's is 9.9 eV against a measured 8.9 (Afanas'ev and Stesmans, 2000).", "The quick quench leaves defects in some films, such as molecules of water, or silicon with under four anions."], "against_photoemission": "This very pair wasn't compared. In the check's ZrO₂ on monolayer MoS₂, the barrier for holes is 1.51 eV below one group's measured value. In the check's ZrO₂ on multilayer MoS₂, the barrier for holes is 0.23 eV above one group's measured value. Those two groups' measurements conflict by about 1.7 eV, once the calculated change with thickness is allowed for. Nitrogen moves the valence edge, and this design may miss by another amount.", "this_stack": {"electron_barrier_ev": 1.664, "hole_barrier_ev": 0.983, "r2scan_gap_at_one_k_point_ev": 1.922}, "mean_of_all_stacks": {"electron_barrier_ev": 1.592, "hole_barrier_ev": 1.056, "percent_with_a_gap": 100.0}, "partly_crystallised": false, "strongest_bragg_peak_of_the_cations": 0.323, "closest_pair_across_without_hydrogen": {"atoms": "S–O", "angstrom": 3.08}, "hydrogens_on_no_anion": 0, "quench_ps": 14.4, "structure_from_learned_potential": {"lattice_angstrom": [[11.0, 0.0, 0.0], [-5.5, 9.526, 0.0], [0.0, 0.0, 26.28]], "sites_fractional": [["Mo", 0.1695, 0.6584, 0.0574], ["S", 0.8365, 0.3258, 0.9978], ["S", 0.8377, 0.3257, 0.1159], ["Mo", 0.3361, 0.993, 0.0572], ["S", 0.0024, 0.6586, 0.9983], ["S", 0.0025, 0.6593, 0.1162], ["Mo", 0.1691, 0.1598, 0.0571], ["S", 0.8363, 0.8263, 0.9978], ["S", 0.8362, 0.8266, 0.1161], ["Mo", 0.3367, 0.4932, 0.0571], ["S", 0.0032, 0.1594, 0.9977], ["S", 0.003, 0.1601, 0.116], ["Mo", 0.5051, 0.8259, 0.0577], ["S", 0.1703, 0.4932, 0.9979], ["S", 0.1696, 0.4922, 0.1163], ["Mo", 0.5021, 0.3256, 0.0569], ["S", 0.1696, 0.9937, 0.9982], ["S", 0.1693, 0.9934, 0.1162], ["Mo", 0.6693, 0.66, 0.057], ["S", 0.3358, 0.3264, 0.9979], ["S", 0.336, 0.3264, 0.1161], ["Mo", 0.8368, 0.9931, 0.057], ["S", 0.5033, 0.6597, 0.9981], ["S", 0.5033, 0.6591, 0.1164], ["Mo", 0.6699, 0.1588, 0.057], ["S", 0.3388, 0.8259, 0.9996], ["S", 0.3366, 0.8264, 0.1164], ["Mo", 0.836, 0.4919, 0.0571], ["S", 0.5027, 0.1589, 0.9979], ["S", 0.5025, 0.1591, 0.116], ["Mo", 0.0026, 0.8263, 0.057], ["S", 0.6694, 0.4927, 0.998], ["S", 0.6692, 0.4934, 0.1156], ["Mo", 0.0038, 0.3259, 0.0567], ["S", 0.67, 0.9923, 0.9981], ["S", 0.6709, 0.9935, 0.1165], ["O", 0.2855, 0.1704, 0.8377], ["N", 0.8282, 0.4538, 0.6439], ["O", 0.0583, 0.0185, 0.5546], ["Zr", 0.0522, 0.967, 0.3732], ["O", 0.4994, 0.2561, 0.6176], ["N", 0.7762, 0.0517, 0.5301], ["O", 0.1373, 0.6873, 0.8041], ["Zr", 0.0994, 0.6069, 0.3194], ["O", 0.0089, 0.2055, 0.8242], ["O", 0.6049, 0.5619, 0.639], ["O", 0.9111, 0.7056, 0.5998], ["Zr", 0.2652, 0.251, 0.4571], ["O", 0.8922, 0.3827, 0.7854], ["O", 0.7694, 0.81, 0.5261], ["O", 0.8325, 0.2094, 0.4174], ["O", 0.5696, 0.2093, 0.7174], ["Zr", 0.9025, 0.6571, 0.6766], ["Zr", 0.7563, 0.1951, 0.4892], ["Zr", 0.4384, 0.8687, 0.3469], ["Zr", 0.6501, 0.771, 0.6584], ["O", 0.2734, 0.7897, 0.3021], ["O", 0.3761, 0.9928, 0.7668], ["O", 0.435, 0.8769, 0.5409], ["O", 0.0464, 0.5196, 0.3916], ["Zr", 0.9336, 0.9916, 0.4897], ["O", 0.0766, 0.884, 0.7898], ["O", 0.8163, 0.9703, 0.6357], ["O", 0.6692, 0.3188, 0.2155], ["O", 0.7523, 0.5271, 0.7318], ["N", 0.8933, 0.5259, 0.3005], ["Zr", 0.7648, 0.4525, 0.7995], ["O", 0.0707, 0.2222, 0.4955], ["Zr", 0.3897, 0.6386, 0.4325], ["Zr", 0.0738, 0.8408, 0.5531], ["O", 0.2739, 0.4252, 0.4279], ["Zr", 0.7318, 0.6398, 0.4795], ["O", 0.5229, 0.1049, 0.2978], ["O", 0.9124, 0.9724, 0.3263], ["O", 0.5197, 0.6266, 0.4988], ["O", 0.8594, 0.2269, 0.6846], ["Zr", 0.16, 0.2434, 0.5733], ["O", 0.2975, 0.7712, 0.4105], ["O", 0.7477, 0.6869, 0.3183], ["Zr", 0.7427, 0.325, 0.2837], ["O", 0.2427, 0.0891, 0.3439], ["O", 0.7255, 0.2676, 0.5619], ["O", 0.8562, 0.2339, 0.2949], ["Zr", 0.0578, 0.6741, 0.4473], ["O", 0.0785, 0.8671, 0.6869], ["Zr", 0.8649, 0.1204, 0.3501], ["N", 0.6475, 0.4743, 0.5372], ["O", 0.1183, 0.1531, 0.6464], ["Zr", 0.5158, 0.2535, 0.5437], ["O", 0.6872, 0.0668, 0.7718], ["Zr", 0.5415, 0.0, 0.7174], ["N", 0.3426, 0.273, 0.5314], ["Zr", 0.7933, 0.5684, 0.3601], ["O", 0.5741, 0.3114, 0.8194], ["O", 0.0565, 0.2135, 0.3859], ["O", 0.2034, 0.8595, 0.488], ["O", 0.8582, 0.5988, 0.8522], ["Zr", 0.3573, 0.8216, 0.6142], ["O", 0.5116, 0.7212, 0.5955], ["Zr", 0.1876, 0.8217, 0.7399], ["Zr", 0.2533, 0.311, 0.6951], ["O", 0.3255, 0.3886, 0.626], ["O", 0.6352, 0.3629, 0.3419], ["Zr", 0.0197, 0.4363, 0.6656], ["N", 0.1571, 0.4761, 0.2877], ["O", 0.1865, 0.8236, 0.903], ["O", 0.4627, 0.0336, 0.3958], ["Zr", 0.077, 0.0783, 0.8095], ["Zr", 0.0395, 0.7719, 0.8541], ["O", 0.8409, 0.9184, 0.4198], ["Zr", 0.8843, 0.2032, 0.7654], ["O", 0.9376, 0.0427, 0.748], ["O", 0.9911, 0.9356, 0.8725], ["Zr", 0.6872, 0.7906, 0.3619], ["O", 0.6555, 0.6263, 0.4107], ["O", 0.1891, 0.6152, 0.6143], ["O", 0.838, 0.5494, 0.44], ["O", 0.3395, 0.8448, 0.6896], ["Zr", 0.7903, 0.1412, 0.6115], ["O", 0.4486, 0.3651, 0.7233], ["O", 0.1887, 0.5784, 0.473], ["Zr", 0.474, 0.5104, 0.5709], ["Zr", 0.3997, 0.9303, 0.4669], ["O", 0.8139, 0.7783, 0.6952], ["O", 0.5821, 0.0138, 0.6371], ["Zr", 0.1218, 0.5027, 0.5469], ["O", 0.2114, 0.1467, 0.7446], ["O", 0.4373, 0.2721, 0.4255], ["O", 0.6603, 0.9617, 0.3438], ["O", 0.5441, 0.1338, 0.4892], ["O", 0.5623, 0.8195, 0.7098], ["O", 0.2759, 0.4633, 0.5449], ["O", 0.9399, 0.3784, 0.4961], ["O", 0.0201, 0.6242, 0.5324], ["O", 0.1314, 0.3871, 0.7157], ["O", 0.9496, 0.7885, 0.4837], ["O", 0.2441, 0.904, 0.5947], ["Zr", 0.4198, 0.1967, 0.7721], ["N", 0.4666, 0.6985, 0.3624], ["Zr", 0.607, 0.3806, 0.6743], ["O", 0.5386, 0.854, 0.4565], ["Zr", 0.0538, 0.364, 0.4314], ["O", 0.1218, 0.0449, 0.4447], ["Zr", 0.4449, 0.1841, 0.3616], ["Zr", 0.977, 0.9797, 0.6847], ["O", 0.0548, 0.6224, 0.706], ["N", 0.0099, 0.3258, 0.5964], ["O", 0.0197, 0.7624, 0.3786], ["Zr", 0.6009, 0.8394, 0.5279], ["Zr", 0.8308, 0.4909, 0.5683], ["H", 0.4753, 0.0825, 0.2655], ["H", 0.2585, 0.501, 0.2841], ["H", 0.0921, 0.3755, 0.2771], ["H", 0.674, 0.3883, 0.1921], ["H", 0.3233, 0.1887, 0.8715], ["H", 0.9628, 0.955, 0.9048], ["H", 0.0954, 0.5875, 0.798], ["H", 0.2583, 0.8238, 0.9239]]}, "structure_after_r2scan": {"lattice_angstrom": [[11.0, 0.0, 0.0], [-5.5, 9.526, 0.0], [0.0, 0.0, 26.28]], "sites_fractional": [["Mo", 0.1742, 0.656, 0.0611], ["S", 0.8411, 0.3231, 0.0015], ["S", 0.8421, 0.3227, 0.1204], ["Mo", 0.341, 0.9899, 0.0608], ["S", 0.0068, 0.6552, 0.0019], ["S", 0.0079, 0.6563, 0.1206], ["Mo", 0.1745, 0.1564, 0.0612], ["S", 0.8419, 0.8238, 0.0013], ["S", 0.8413, 0.8233, 0.1203], ["Mo", 0.3414, 0.49, 0.0609], ["S", 0.0082, 0.1563, 0.0015], ["S", 0.008, 0.1569, 0.1205], ["Mo", 0.5087, 0.8232, 0.0614], ["S", 0.1748, 0.4901, 0.0014], ["S", 0.1745, 0.4896, 0.1204], ["Mo", 0.5075, 0.3226, 0.0608], ["S", 0.1744, 0.9904, 0.0016], ["S", 0.1745, 0.9896, 0.1205], ["Mo", 0.6746, 0.6571, 0.0606], ["S", 0.341, 0.3229, 0.0015], ["S", 0.3414, 0.3233, 0.1204], ["Mo", 0.8416, 0.9902, 0.061], ["S", 0.5079, 0.6569, 0.0015], ["S", 0.5082, 0.6563, 0.1205], ["Mo", 0.6745, 0.1565, 0.0611], ["S", 0.3425, 0.8228, 0.0023], ["S", 0.3411, 0.8232, 0.1205], ["Mo", 0.8413, 0.4894, 0.0612], ["S", 0.5079, 0.1563, 0.0014], ["S", 0.507, 0.1556, 0.1202], ["Mo", 0.008, 0.823, 0.0609], ["S", 0.6747, 0.4896, 0.0015], ["S", 0.6742, 0.4908, 0.1196], ["Mo", 0.0081, 0.3232, 0.0607], ["S", 0.6747, 0.9899, 0.0018], ["S", 0.6752, 0.9904, 0.1207], ["O", 0.2831, 0.1713, 0.8361], ["N", 0.8252, 0.4531, 0.6429], ["O", 0.0569, 0.0195, 0.554], ["Zr", 0.0522, 0.9727, 0.3727], ["O", 0.4958, 0.2615, 0.6148], ["N", 0.7746, 0.0525, 0.5296], ["O", 0.1375, 0.6904, 0.804], ["Zr", 0.1013, 0.5992, 0.3156], ["O", 0.0062, 0.206, 0.823], ["O", 0.6047, 0.5634, 0.638], ["O", 0.9104, 0.7052, 0.5988], ["Zr", 0.2613, 0.2518, 0.4546], ["O", 0.8916, 0.3853, 0.7832], ["O", 0.769, 0.8113, 0.5247], ["O", 0.8326, 0.2119, 0.4167], ["O", 0.5649, 0.2084, 0.7151], ["Zr", 0.8993, 0.6572, 0.6755], ["Zr", 0.7542, 0.1958, 0.4883], ["Zr", 0.4375, 0.8712, 0.3455], ["Zr", 0.6487, 0.7724, 0.6578], ["O", 0.2706, 0.7865, 0.3012], ["O", 0.3757, 0.9931, 0.7661], ["O", 0.4307, 0.8718, 0.5391], ["O", 0.049, 0.5212, 0.3886], ["Zr", 0.9324, 0.9933, 0.489], ["O", 0.0772, 0.8859, 0.7891], ["O", 0.8141, 0.9709, 0.635], ["O", 0.6675, 0.3201, 0.2158], ["O", 0.7487, 0.5269, 0.7304], ["N", 0.895, 0.5274, 0.2992], ["Zr", 0.7621, 0.4526, 0.7978], ["O", 0.0716, 0.2258, 0.495], ["Zr", 0.3877, 0.6395, 0.4313], ["Zr", 0.0728, 0.8412, 0.5519], ["O", 0.2717, 0.4269, 0.4257], ["Zr", 0.732, 0.6409, 0.4783], ["O", 0.5204, 0.1042, 0.2979], ["O", 0.9096, 0.9717, 0.3253], ["O", 0.5184, 0.6261, 0.4974], ["O", 0.8552, 0.2272, 0.6826], ["Zr", 0.1578, 0.2446, 0.5722], ["O", 0.2982, 0.7733, 0.4097], ["O", 0.7421, 0.6843, 0.3155], ["Zr", 0.7443, 0.326, 0.2842], ["O", 0.2453, 0.0957, 0.3454], ["O", 0.7224, 0.2666, 0.5607], ["O", 0.8588, 0.2367, 0.296], ["Zr", 0.0572, 0.678, 0.4458], ["O", 0.0773, 0.8679, 0.6857], ["Zr", 0.8637, 0.1195, 0.3508], ["N", 0.6478, 0.4761, 0.5356], ["O", 0.1169, 0.1559, 0.6456], ["Zr", 0.5119, 0.256, 0.5407], ["O", 0.6882, 0.072, 0.7703], ["Zr", 0.5402, 0.0005, 0.7167], ["N", 0.3389, 0.2757, 0.5301], ["Zr", 0.7976, 0.5747, 0.3584], ["O", 0.5716, 0.3118, 0.8177], ["O", 0.057, 0.2113, 0.3865], ["O", 0.2021, 0.8604, 0.4868], ["O", 0.8571, 0.6007, 0.8502], ["Zr", 0.356, 0.8222, 0.6129], ["O", 0.5107, 0.7221, 0.5946], ["Zr", 0.1865, 0.8222, 0.7382], ["Zr", 0.2509, 0.3134, 0.6943], ["O", 0.3228, 0.392, 0.6255], ["O", 0.6404, 0.3655, 0.3427], ["Zr", 0.016, 0.4368, 0.6645], ["N", 0.158, 0.4692, 0.2822], ["O", 0.1752, 0.8157, 0.9066], ["O", 0.4626, 0.0354, 0.3951], ["Zr", 0.0746, 0.0795, 0.8082], ["Zr", 0.0371, 0.7728, 0.8531], ["O", 0.8413, 0.9248, 0.4184], ["Zr", 0.886, 0.2067, 0.7634], ["O", 0.9355, 0.0427, 0.7468], ["O", 0.9882, 0.9361, 0.8712], ["Zr", 0.6869, 0.7916, 0.3597], ["O", 0.661, 0.6329, 0.409], ["O", 0.1852, 0.6166, 0.6137], ["O", 0.8388, 0.5506, 0.4387], ["O", 0.3376, 0.8451, 0.6885], ["Zr", 0.7856, 0.14, 0.6101], ["O", 0.4456, 0.3645, 0.7218], ["O", 0.1852, 0.577, 0.4712], ["Zr", 0.4717, 0.5102, 0.5703], ["Zr", 0.3986, 0.93, 0.4661], ["O", 0.8132, 0.7801, 0.6943], ["O", 0.5784, 0.012, 0.6359], ["Zr", 0.1209, 0.5045, 0.546], ["O", 0.2085, 0.1464, 0.743], ["O", 0.4386, 0.2738, 0.4268], ["O", 0.6589, 0.9634, 0.3427], ["O", 0.5412, 0.1327, 0.4885], ["O", 0.5598, 0.8195, 0.7094], ["O", 0.2754, 0.4667, 0.5443], ["O", 0.9378, 0.3792, 0.4952], ["O", 0.0194, 0.6257, 0.5308], ["O", 0.1211, 0.3805, 0.7158], ["O", 0.9491, 0.7904, 0.4827], ["O", 0.2447, 0.9062, 0.5932], ["Zr", 0.4173, 0.1966, 0.7704], ["N", 0.4657, 0.7002, 0.3612], ["Zr", 0.6038, 0.3803, 0.6725], ["O", 0.5394, 0.856, 0.4552], ["Zr", 0.0523, 0.3669, 0.4311], ["O", 0.1198, 0.045, 0.445], ["Zr", 0.448, 0.1884, 0.3622], ["Zr", 0.9765, 0.9812, 0.6831], ["O", 0.0521, 0.6233, 0.7051], ["N", 0.0067, 0.3284, 0.595], ["O", 0.0161, 0.7674, 0.3783], ["Zr", 0.5992, 0.8379, 0.5263], ["Zr", 0.8301, 0.491, 0.567], ["H", 0.473, 0.0858, 0.2655], ["H", 0.2595, 0.4956, 0.2768], ["H", 0.0929, 0.3675, 0.2729], ["H", 0.6725, 0.3985, 0.1977], ["H", 0.3219, 0.1948, 0.8698], ["H", 0.9525, 0.9519, 0.9024], ["H", 0.0934, 0.59, 0.7981], ["H", 0.2591, 0.8167, 0.9172]]}, "definitions": "The barrier for holes is the channel's valence edge less the insulator's, and that for electrons is the insulator's conduction edge less the channel's. By our own rule, the glass's valence edge passes over one filled level for every 20 anions, which in oxides usually puts it 0.2 to 0.7 eV under the highest, and with nitrogen can put it further. Its conduction edge passes over up to as many empty levels that are spread over fewer than ten atoms.", "run_times": ["r²SCAN and HSE06 on the channel in our DFT code, 2 runs (3 to 12 atoms): 8 to 30 s each on 16 vCPUs (AMD EPYC, Intel Xeon).", "melt, quench and vibrations of the glass with PET-MAD, 6 runs (99 atoms): 1,173 to 2,043 s each on 4 vCPUs (AMD EPYC, Intel Xeon).", "r²SCAN relaxation of the glass in our DFT code, 6 runs (99 atoms): 108 to 392 s each on 16 vCPUs (AMD EPYC).", "levels of the glass in our DFT code, once with HSE06 and twice with dielectric-dependent PBE0, 6 runs (99 atoms): 217 to 528 s each on 16 vCPUs (AMD EPYC, Intel Xeon).", "melt and quench of the film with PET-MAD, 16 runs (122 atoms): 1,449 to 2,379 s each on 4 vCPUs (AMD EPYC).", "relaxation of the sheet on the film with PET-MAD and D3, 16 runs (158 atoms): 440 to 732 s each on 4 vCPUs (AMD EPYC).", "r²SCAN+rVV10 relaxation of the stack in our DFT code, 16 runs (158 atoms): 68 to 264 s each on 16 vCPUs (AMD EPYC, Intel Xeon)."]}